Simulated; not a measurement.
{"formula": "Sc3Zn2Al4", "space_group": "C2/m", "property": "optical response and colour of a metal", "method": {"name": "r²SCAN", "program": "dft", "known_error": "In our tests on 21 metals, its reflectance near 633 nm missed the measured one by 4 percentage points in the median, but by 19 to 28 in copper, TiN and AuAl₂, and in an earlier test by 38 in VN."}, "notes": ["The spectrum is that of independent particles, without local fields or spin–orbit coupling. The free electrons' damping isn't calculated, but taken as 0.1 eV. The transitions between bands are smeared by 0.1 eV, and their lifetimes, which would smooth peaks and dips, are left out.", "A reflectance is a flat surface's at normal incidence, and the colour is that of its mirror reflection in daylight. They and ε are means over polarisations. The film is free-standing and has that mean ε, and the sunlight is AM1.5G. The sphere is far smaller than the wavelength, and a value for a range is a mean over photon energy. The dip is the lowest clear local minimum from 390 to 750 nm, and its place is only rough.", "The lowest plasmon is taken as the first energy at which ε₁ rises through zero with an ε₂ under 2, or under 5 if that zero is sharp. The strongest peak of energy loss can lie far higher. Over 8 eV ε₁ often grazes zero, so the plasmon can be many eV wide, and another zero could have counted. Its energy hasn't been tested against measurement."], "values": {"unscreened_plasma_energy_of_free_electrons_eV": 4.26, "least_unscreened_plasma_energy_over_polarisations_eV": 3.98, "polarisation_of_plasmon_and_onset": "in the direction in which the crystal conducts best", "lowest_plasmon_eV": 14.58, "interband_onset_eV": null, "reflectance_percent": {"450 nm": 42, "550 nm": 47, "633 nm": 52, "650 nm": 53}, "permittivity_at_633_nm": {"ε1": 0.71, "ε2": 16}, "dip_in_reflectance": {"wavelength_nm": 440, "reflectance_percent": 42}, "interband_ε2": {"0.5 eV": 38, "0.75 eV": 31, "1 eV": 25, "1.25 eV": 23, "1.5 eV": 21, "2 eV": 16, "3 eV": 14, "5 eV": 9.9}, "colour_CIELAB": {"L*": 75, "a*": 2, "b*": 6, "C*": 6}, "sunlight_absorbed_by_an_opaque_piece_percent": 45, "daylight_through_a_10_nm_film_percent": 30, "width_of_hyperbolic_range_eV": 0.0, "absorption_of_a_small_sphere_in_water_um2_per_um3": {"400 to 700 nm": 16, "700 to 1350 nm": 5.8}, "mean_interband_ε2_from_800_to_2500_nm": 27}, "structure": {"cell": {"a": 9.961, "b": 4.389, "c": 8.256, "beta": 116.92}, "sites": [["Sc", "2a", 0, 0, 0], ["Sc", "4i", 0.3338, 0, 0.334], ["Zn", "4i", 0.3886, 0, 0.7205], ["Al", "4i", 0.0527, 0, 0.3827], ["Al", "4i", 0.2746, 0, 0.9365]], "relaxed_in": "r²SCAN", "starting_structure": "a calculated one from the Alexandria database"}, "ground_state": {"method": "r²SCAN", "program": "dft", "energy_above_hull_meV_per_atom": 12, "magnetic_order": "none"}, "notes_on_the_results": {"notes": ["The free electrons' plasma energy is 4.26 eV (4.7 at 39° from a, 4.0 along b and 4.0 at 12° from c). The plasmon is given for light polarised in the direction in which the crystal conducts best. That polarisation's ε₁ first rises through zero at 2.30 eV, but with an ε₂ of 10 that is too damped to count as a plasmon. The lowest zero that is sharp, or has little loss, is the plasmon at 14.58 eV.", "Up to 8 eV, the mean ε₂ of the transitions between bands has a local peak of 18 at 3.5 eV. For light polarised in the direction in which the crystal conducts best, the ε₂ of the transitions between bands is already over 1 at 0.3 eV, the lowest energy that is looked at, so no onset is given. A clear window, in which it stays under 1 just above the plasmon, is looked for only where the plasmon lies under 5 eV.", "At 633 nm, by axis, ε is −5.2 + 11i at 52° from a, 3.4 + 19i at 25° from c and 3.9 + 19i along b. Depending on the polarisation, the reflectance runs from 50 to 56%, a contrast of 6 points.", "The absorption of a small sphere of it in water has no strong, clear peak between 0.5 and 5 eV, but rises to 48 μm² per μm³ by 5 eV. The sphere's plasmon needs ε₁ near −3.5 and a small ε₂.", "From 0.94 eV to 2.29 eV, ε₁ is negative for one polarisation and positive for another, and that is the widest of several such stretches. But to count as hyperbolic it has to be larger in size than ε₂ in both, and no such range is 0.05 eV wide. Within that stretch it comes nearest at 1.97 eV, where ε is −5.0 + 11i at 52° from a and 3.9 + 19i along b."]}, "run_times": {"this_property": ["r²SCAN single point with independent-particle optics (9 atoms, 400 k-points, 200-point k-mesh for the optics, 99 bands, k·p interpolation between the k-points): 89 s on 4 vCPUs (AMD EPYC)."]}}